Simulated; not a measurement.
{"film": "amorphous In–Ga oxide (In:Ga = 3:1)", "defect": "one added H", "method": "Plane-wave PAW DFT in VASP 6.6.1, with the potentials In_d, Ga_d_GW, Zn, O and H, at 450 eV, in a periodic amorphous cell of about 72 metal atoms, made self-consistent at the one k-point (¼, ¼, ¼). Each run begins with a rough one in PBEsol, which in a charged cell gives a BRMIX warning, as it starts from neutral atoms. Every run is a single point at a structure that r²SCAN relaxed in our DFT code, in a cell that a learned potential had quenched. A defect's structure is a minimum from a search about one site. It needn't be the lowest there, nor its charge the stable one. The cell has one defect for about 100 O, and a uniform background cancels any charge. Its O are matched to the perfect film's by the least movement, which also names any vacant site, and a distance from the defect is from the nearest of that site and its H. r²SCAN and LAK are meta-GGAs, and HSE06 is a screened hybrid. A shift is a core electron's binding energy, as XPS sees it, less its element's mean in the perfect cell. An initial-state shift has no hole, and is that of the depth of r²SCAN's 1s level, for the metals too. A shift with the hole comes from the cost in total energy of taking an electron from one atom's O 1s, In 3d, Ga 2p or Zn 2p shell and out of the cell, while the valence electrons relax, without spin, and the atoms and the other core electrons are held. That cost less the 1s level's depth is set against its mean over eight O, or two atoms of that metal, drawn at random from the perfect cell, and the difference is added to the initial-state shift. A defect's cell is aligned with the perfect one on the levels of the half of the atoms that lie furthest from the defect. The atoms described are any hydroxyl's O, the nearest metal to any H on metal and, where electrons are trapped, the nearby metal or pair of metals whose spheres gain most s electrons in r²SCAN. Beside an H, those must also match the metals that hold the electrons in our DFT code. If that leaves no O or no metal, the most changed one is added, which is that within 4 Å whose 1s level the defect moves most, up or down. In, Ga and Zn count as bonded to O within 2.65, 2.35 and 2.5 Å, and to H within 2.45, 2.2 and 2.25, and H to O within 1.3.", "film's_making": "The film is modelled by 8 cubic, periodic and stoichiometric cells of 180 atoms, with no surface and no hydrogen of their own. A learned potential cooled each from a melt, at 10 K/ps from 1,900 to 700 K, at no pressure. r²SCAN relaxed the cells to zero pressure, though a cube keeps a shear stress of about 1 GPa, and aged them: it put a vacancy (neutral, and +2) or a proton at each O, or a hydride beside each metal atom, relaxed, undid that and relaxed again, and kept any form that was over 0.04 eV lower with no O–O or metal–metal bond. A wider search can still find lower ones. A sputtered or ALD film isn't made so, and its structure may differ.", "known_errors": "An initial-state shift can have the wrong sign beside a defect: in our first 450 or so defects, r²SCAN's hole added 0.4 to 1.0 eV at a hydroxyl, and took 0.3 to 1.0 eV from a metal with trapped electrons, 0.2 ± 0.1 from a hydride's metal and 0.1 ± 0.2 from an O beside a vacancy. Beside a charged defect that was alone, with no free carriers, the shifts would be roughly 0.2 eV higher for each positive charge and lower for each negative one, which can be 100% of them, and that isn't added. The few drawn atoms leave the zero of the shifts with a hole unsure by about 0.04 eV, or 8% of a shift of 0.5 eV. In five defects' cells, a cutoff of 600 eV or four k-points moved r²SCAN's shifts by at most 0.01 eV, or 2% of their mean size. Between gases, such shifts were within about 5% of those of PySCF with all electrons, though each metal had only two or three gases. No larger cell was tried, and no second code has repeated a film.", "lab_check": "Against hydroxyls' measured O 1s shifts in eight crystalline hydroxides and oxyhydroxides, r²SCAN's were 14% (0.16 eV) off on average, mostly too small, which passes our bar of 25%. LAK's and HSE06's were 12% off. In amorphous InGaZnO₄, ZnGa₂O₄ and ZnAl₂O₄, seven separations of O 1s from a metal's line, less the same in that metal's own oxide, were 92% (0.23 eV) off in r²SCAN, which misses that bar, though the sources themselves scatter by 0.1 to 0.3 eV. The shifts of metal–metal bonds in GaSe and InSe had the right sign and were 33% too small, but are too few for a test. No shift at a vacancy or a hydride was checked.", "series": "XPS shifts: added H atoms in amorphous In–Ga oxide (In:Ga = 3:1)", "cell": {"name": "cell 3, site 142", "atoms_with_no_defect": "In54 Ga18 O108", "side_Å": 13.35, "film's_density_g/cm³": 6.51}, "charge": "−1", "hydrogen_is": "H on metal", "atoms_within_4_Å_of_the_defect_or_described_below,_by_their_numbers_in_this_cell,_xyz_in_Å": "H 180: 0.00 0.00 0.00; Ga 64: -0.30 -0.82 1.27; O 104: 0.12 -0.96 -2.26; O 139: 1.78 1.77 -0.78; O 142: -1.50 2.00 -1.08; O 168: 0.05 0.46 2.73; O 106: -2.14 -0.66 1.74; O 94: 0.44 -2.52 1.34; Ga 56: 0.24 2.67 -1.37; In 13: 1.78 0.26 -2.42; Ga 68: 2.71 1.21 0.79; O 176: 2.53 -0.32 1.75; O 129: 2.55 -1.38 -1.10; O 149: -2.70 -1.24 -1.20; Ga 63: -1.64 -0.91 -2.61; O 169: -0.14 3.28 0.92; In 28: 2.47 -2.28 0.89; Ga 70: -1.88 2.97 0.44; In 49: -3.70 0.18 0.41; O 179: 0.77 2.04 -3.17; In 46: 0.62 2.62 2.82; O 151: -2.94 2.02 1.57; In 47: 1.27 -2.69 -2.55", "about_this_form": ["This form came from a search for H on metal, which usually isn't the lowest at this charge: in r²SCAN a hydroxyl beside a metal–metal bond is often lower."], "atoms": [{"line": "O 1s of atom 94", "is": "the most changed O within 4 Å", "neighbours_(and_how_many_O_each_metal_has)": "Ga at 1.86 Å (3 O), In at 2.09 Å (5 O), In at 2.43 Å (6 O)", "from_the_defect_Å": 2.89, "in_the_perfect_film": "Ga at 1.80 Å (4 O), In at 2.09 Å (5 O), In at 2.34 Å (6 O)", "moved_from_there_Å": 0.21, "initial-state_shift_in_r²SCAN_eV": -0.57, "of_which_the_change_from_the_perfect_film_eV": -0.35, "shift_with_the_hole_eV": {"r²SCAN": -0.56, "LAK": -0.54, "HSE06": -0.61}}, {"line": "Ga 2p of atom 64", "is": "the nearest metal to an H on metal", "neighbours": "O at 1.86, 1.91 and 1.97 Å; H at 1.54 Å; nearest metal In at 3.15 Å", "from_the_defect_Å": 1.54, "in_the_perfect_film": "O at 1.80, 1.87, 1.91 and 1.92 Å; nearest metal In at 3.09 Å", "moved_from_there_Å": 1.13, "initial-state_shift_in_r²SCAN_eV": -0.11, "of_which_the_change_from_the_perfect_film_eV": -0.45, "shift_with_the_hole_eV": {"r²SCAN": -0.19, "LAK": -0.19, "HSE06": -0.23}}], "other_atoms_within_4_Å": {"columns": "the atom (and its neighbours), its distance from the defect in Å, its initial-state shift in r²SCAN, and the change in that from the perfect film, in eV", "rows": ["O 104 (In2Ga) 2.46 -0.15 -0.06", "O 139 (In2Ga2, was InGa2) 2.63 0.54 0.12", "O 142 (InGa2) 2.72 0.31 -0.04", "O 168 (In3Ga) 2.77 0.16 -0.24", "O 106 (In3Ga) 2.83 0.35 -0.08", "Ga 56 (4 O) 3.01 0.38 0.05", "In 13 (6 O) 3.02 0.07 0.09", "Ga 68 (4 O) 3.07 0.24 0.10", "O 176 (In2Ga) 3.09 0.11 0.00", "O 129 (In4) 3.10 0.39 0.02", "O 149 (InGa2) 3.20 -0.37 -0.08", "Ga 63 (4 O) 3.21 -0.27 -0.07", "O 169 (In2Ga) 3.41 -0.14 -0.05", "In 28 (5 O) 3.47 -0.02 -0.03", "Ga 70 (4 O) 3.54 -0.01 -0.03", "In 49 (6 O) 3.72 0.14 -0.12", "O 179 (In3Ga) 3.85 0.43 -0.03", "In 46 (6 O) 3.90 -0.23 -0.21", "O 151 (In3Ga) 3.90 0.62 -0.11", "In 47 (6 O) 3.92 -0.12 -0.05"]}, "initial-state_shifts_in_r²SCAN_of_the_cell's_108_O": {"mean_change_from_the_perfect_film_of_the_12_within_4_Å_eV": -0.07, "greatest_eV": {"here": 0.73, "at_the_same_sites_in_the_perfect_film": 0.73}, "number_over_+0.8_eV": {"here": 0, "at_the_same_sites_in_the_perfect_film": 0}}, "rough_addition_to_the_shifts_beside_the_defect_if_it_were_alone,_with_no_background_or_free_carriers,_as_a_point_charge_in_the_film's_calculated_static_permittivity_eV": -0.17, "mean_seconds_for_one_hole_on_16_vCPUs,_with_the_last_two_starting_from_r²SCAN's_orbitals": {"the start in PBEsol": 346, "r²SCAN": 592, "LAK": 707, "HSE06": 2942}, "run_times": ["r²SCAN ground state, with core levels and field gradients, in VASP, 2 runs (180 to 181 atoms): 660 to 702 s each on 16 vCPUs (Intel Xeon).", "single points with a core hole in r²SCAN, then LAK, then HSE06, in VASP, 2 runs (181 atoms): 4,218 to 4,959 s each on 16 vCPUs (AMD EPYC, Intel Xeon).", "LAK ground state, with core levels and field gradients, in VASP (181 atoms): 885 s on 16 vCPUs (Intel Xeon).", "HSE06 ground state, with core levels and field gradients, in VASP (181 atoms): 2,661 s on 16 vCPUs (AMD EPYC)."]}